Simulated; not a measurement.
{"formula": "Ti6CrRh5", "space_group": "Cmmm", "property": "magnetic ground state among collinear orders", "method": {"name": "r²SCAN", "program": "dft", "known_error": "On metals of V to Ni other than oxides and halides in our tests, it told rightly whether a magnet has a net moment or is an antiferromagnet in 82 of 96, made strong magnets' net moments 14% too large on average, and gave moments to 13 of 22 that have no magnetic order. Its competing phases and elements may have used any of our builds. Put on one zero, their energies agreed within 0.13 meV per atom in nine of ten, but about one magnetic run in fifty ended in another state."}, "notes": ["r²SCAN puts the magnetic metals Cr, Fe and Co too low in energy beside many of their compounds, so one that has been made can seem unstable, most of all where that element is among its competing phases."], "structure": {"cell": {"a": 4.297, "b": 12.901, "c": 6.272}, "sites": [["Ti", "4k", 0, 0, 0.242], ["Ti", "8n", 0, 0.337, 0.2465], ["Cr", "2b", 0.5, 0, 0], ["Rh", "2c", 0.5, 0, 0.5], ["Rh", "4i", 0, 0.1681, 0], ["Rh", "4j", 0, 0.1673, 0.5]], "relaxed_in": "r²SCAN", "starting_structure": "a calculated one from the Alexandria database"}, "values": {"magnetic_order": "none", "kind_of_order_is_decided_in_this_method": true, "net_moment_μB_per_formula_unit": 0.0}, "ground_state": {"method": "r²SCAN", "program": "dft", "energy_above_hull_meV_per_atom": 11}, "notes_on_the_results": {"notes": ["No lower state came from starting with parallel or opposed spins."]}}